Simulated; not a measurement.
{"formula": "Nb3Fe3N", "space_group": "Fd-3m", "property": "electric field gradients and quadrupole couplings", "method": {"name": "r²SCAN", "program": "dft", "known_error": "In our tests on 74 crystals, none a known magnet or with a U, 83 quadrupole couplings lay typically 10% from the measured ones, but small ones can be far off, and in four salts with nearly degenerate d orbitals Fe's Mössbauer splittings were mostly 1.6 to 3 times too large."}, "notes": ["The gradients are for atoms at rest. Vzz is the tensor's principal value of largest size. A coupling is the size of eQVzz/h, for the isotope's tabulated quadrupole moment Q (Stone, IAEA, INDC(NDS)-0833, 2021). A site's number counts its element's sites in the structure's order.", "The gradients are those of the magnetic state, whose order, uneven filling of the orbitals or slight distortion can give a site a gradient or an asymmetry that the structure's symmetry forbids. Where it makes a site's atoms differ, the largest is given. An NQR line leaves out the hyperfine field of that order, which would split it.", "The remaining notes are on the crystal's structure and ground state.", "r²SCAN can give a metal moments that are too large, or that the real one lacks, and can choose the wrong order."], "caution": "Some of these results are doubtful; see the notes after them.", "structure": {"origin_choice": 2, "cell": {"a": 11.442}, "sites": [["Nb", "48f", 0.4348, 0.125, 0.125], ["Fe", "16c", 0, 0, 0], ["Fe", "32e", 0.2048, 0.2048, 0.2048], ["N", "16d", 0.5, 0.5, 0.5]], "relaxed_in": "r²SCAN", "starting_structure": "a calculated one from the Materials Project"}, "values": {"sites": {"Nb": {"Vzz_1e21_V_per_m2": 3.14, "asymmetry": 0.46, "Vzz_axis": "along ⟨100⟩", "isotope": "93Nb", "quadrupole_coupling_size_MHz": 24.3, "highest_NQR_line_MHz": 3.98}, "Fe1": {"Vzz_1e21_V_per_m2": -4.42, "asymmetry": 0.0}, "Fe2": {"Vzz_1e21_V_per_m2": -1.37, "asymmetry": 0.0}, "N": {"Vzz_1e21_V_per_m2": -0.34, "asymmetry": 0.0, "isotope": "14N", "quadrupole_coupling_size_MHz": 0.168, "highest_NQR_line_MHz": 0.126}}}, "ground_state": {"method": "r²SCAN", "program": "dft", "energy_above_hull_meV_per_atom": 0, "magnetic_order": "ferromagnetic"}, "notes_on_the_results": {"notes": ["By Löwdin's projections, Nb's d orbitals hold 4.28 electrons, and dxy + dx²−y² − (dxz + dyz)/2 − dz² is −0.05, with z along the axis of Vzz. These counts move charge from anions to cations, so they compare only between sites with like neighbours, and to about 0.03 electron. A positive imbalance makes Vzz more positive, but uneven p orbitals, which aren't counted, often outweigh it.", "At Fe1, Fe2 and N, a coarser mesh of k-points may change the gradient by up to a quarter, or by 0.04 × 10²¹ V/m² where it is small."]}, "run_times": {"this_property": ["r²SCAN single point with electric field gradients, 2 runs (28 atoms, spin-polarised): 27 s (5×5×5 k-mesh) and 59 s (7×7×7 k-mesh) on 16 vCPUs (AMD EPYC).", "r²SCAN single point (28 atoms, 6×6×6 k-mesh, spin-polarised): 59 s on 16 vCPUs (AMD EPYC).", "Together these used 39 vCPU-minutes."]}}